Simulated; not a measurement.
{"formula": "Mg2InGa4", "space_group": "P1", "property": "orbital make-up of the electronic states", "method": {"name": "r²SCAN, with Löwdin's projections of the states", "program": "our DFT code", "known_error": "In our tests on 61 crystals, our DFT code and VASP agreed within 0.05 eV on a centre and 1 point on a share nine times in ten, but another choice of orbitals often changes a share by 10 to 60% of itself, and typically moves a centre by 0.1 eV, or by 0.3 for an early metal's d and 0.7 for a metal's p."}, "notes": ["Our DFT code projects the states on free atoms' orbitals, made orthogonal by Löwdin's method, and our own script averages over energy, so counts and shares are approximate.", "A shell's centre is the mean energy of the middle 80% of its filled states, over all its element's atoms, and its marks are the means around their 10% and 90% points. Its count includes its share of the bonds, so a formally empty shell has one too.", "Energies are from the Fermi level, and states are counted down to −17 eV. A shell may have gaps between its marks, so its centre is a mean and needn't be a level. Weight in a distant band can pull a mark far out, and the centre too.", "Densities of states are of both spins, and are converged to about 5%, except beside narrow peaks and in dips. Those at the Fermi level are averaged over about 0.1 eV, so beside a steep edge they take in its tail.", "The rest of the states lies in shells that aren't named, such as most elements' outer s, or in no orbital, as between the atoms. Most metals' empty p shells aren't projected on, so their neighbours' counts and shares take in part of that weight.", "These states are calculated without spin–orbit coupling, which would split In 5p."], "caution": "The crystal's structure or ground state is in some doubt; see the notes after the results.", "values": {"filled_shells": {"In 5s": {"electrons_per_atom": 1.2, "centre_eV": -5.12, "lower_mark_eV": -9.0, "upper_mark_eV": -1.3}, "In 5p": {"electrons_per_atom": 2.1, "centre_eV": -3.41, "lower_mark_eV": -8.3, "upper_mark_eV": -0.6}, "Ga 4s": {"electrons_per_atom": 1.2, "centre_eV": -6.2, "lower_mark_eV": -9.8, "upper_mark_eV": -1.8}, "Ga 4p": {"electrons_per_atom": 2.4, "centre_eV": -3.45, "lower_mark_eV": -8.1, "upper_mark_eV": -0.7}}, "states_at_the_fermi_level_per_eV_per_atom": 0.29, "mean_states_per_eV_per_atom_in_ranges_from_the_fermi_level": {"−1.5 to 0 eV": 0.38, "−0.3 to 0 eV": 0.3, "0 to 0.3 eV": 0.3, "0 to 1.5 eV": 0.34}, "shares_at_the_fermi_level_percent": {"Ga 4p": 57, "In 5p": 14, "Ga 4s": 12, "In 5s": 4, "the rest": 12}, "states_at_the_fermi_level_per_eV_per_atom_of_its_element": {"In 5s": 0.088, "In 5p": 0.28, "Ga 4s": 0.062, "Ga 4p": 0.29}}, "structure": {"cell": {"a": 5.561, "b": 6.234, "c": 8.445, "alpha": 93.3, "beta": 102.06, "gamma": 98.16}, "sites": [["Mg", "1a", 0, 0, 0], ["Mg", "1a", 0.171, 0.4967, 0.918], ["Mg", "1a", 0.3468, 0.4785, 0.5611], ["Mg", "1a", 0.5083, 0.8274, 0.2511], ["In", "1a", 0.5841, 0.0159, 0.6116], ["In", "1a", 0.8976, 0.6589, 0.6147], ["Ga", "1a", -0.026, 0.6459, 0.223], ["Ga", "1a", 0.0688, 0.0358, 0.3786], ["Ga", "1a", 0.1347, 0.1111, 0.701], ["Ga", "1a", 0.25, 0.3462, 0.2265], ["Ga", "1a", 0.4509, 0.9192, 0.9106], ["Ga", "1a", 0.6826, 0.5985, 0.8969], ["Ga", "1a", 0.6106, 0.2865, 0.0702], ["Ga", "1a", 0.7225, 0.3096, 0.3838]], "relaxed_in": "r²SCAN", "starting_structure": "a calculated one from the Alexandria database"}, "ground_state": {"method": "r²SCAN", "program": "our DFT code", "energy_above_hull_meV_per_atom": 94, "magnetic_order": "none"}, "notes_on_the_results": {"notes": ["Within 1.5 eV of the Fermi level the density of states, per eV and atom and averaged over about 0.1 eV, is highest (0.43) at −1.00 eV. Within 1.5 eV of the Fermi level it is lowest (0.29) at the Fermi level.", "The remaining notes are on the crystal's structure and ground state.", "The crystal's relaxation moved far from the starting structure."]}, "run_times": {"this_property": ["Our DFT code, r²SCAN single point with density of states (14 atoms, 210 k-points, 1,056-point k-mesh for the density of states): 2.5 min on 16 vCPUs (AMD EPYC)."]}}